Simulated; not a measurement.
{"formula": "FeTiRuO6", "space_group": "P-31c", "property": "band gap and magnetic moments under pressure", "method": {"name": "r²SCAN+U (U = 2.5 eV on Fe and 1.4 eV on Ti), from cells of slightly less and more volume with the shape and atoms relaxed, at 0 K", "program": "dft", "known_error": "In our tests of r²SCAN on nine mostly stiff crystals without moments, the gap's dE/d ln V was on average 1.0 eV from the measured one and its dE/dP 7 meV per GPa, though a soft crystal's error per GPa can be many times that, and those tests say nothing of a magnet's slopes."}, "notes": ["The remaining notes are on the crystal's structure and ground state.", "r²SCAN+U can choose the wrong magnetic order, or give one to a crystal that really has none."], "caution": "Some of these results are doubtful; see the notes after them.", "values": {"gap_slope_with_pressure_meV_per_GPa": -6.9, "gap_slope_with_log_volume_eV": 1.32, "least_direct_gap_slope_with_log_volume_eV": null, "log_moment_slope_with_log_volume": 0.25, "hydrostatic_bulk_modulus_GPa": 191}, "structure": {"cell": {"a": 4.961, "c": 8.775}, "sites": [["Fe", "2b", 0, 0, 0], ["Ti", "2c", "1/3", "2/3", 0.25], ["Ru", "2d", "2/3", "1/3", 0.25], ["O", "12i", -0.0012, 0.3397, 0.1294]], "relaxed_in": "r²SCAN+U (U = 2.5 eV on Fe and 1.4 eV on Ti)", "starting_structure": "a calculated one from the Alexandria database"}, "ground_state": {"method": "r²SCAN+U", "program": "dft", "energy_above_hull_meV_per_atom": 46, "band_gap_eV": 0.78, "magnetic_order": "ferrimagnetic"}, "notes_on_the_results": {"notes": ["With 2% less and more volume (steps of 0.02 in ln V), and the shape and atoms relaxed, in the same magnetic order, the pressure changes by +3.98 and −3.66 GPa, which is a bulk modulus of 191 GPa. Each 1% of volume changes a by 0.25% and c by 0.51%.", "The r²SCAN+U gap changes by −27 meV when squeezed and by +26 meV when stretched, so dE/d ln V is 1.32 eV and dE/dP is −6.9 meV per GPa.", "The least direct gap changes by −78 meV when squeezed and by +64 meV when stretched. Those make no single slope. The squeezed side alone gives a dE/d ln V of 3.89 eV and the stretched side 3.19, and neither counts as a result.", "The integral of the spin density's size, which is 0.77 μB per atom, changes by −0.52% when squeezed and by +0.47% when stretched, so d ln m/d ln V is 0.25. The net moment doesn't change.", "The remaining notes are on the crystal's structure and ground state.", "The crystal has moments on Ru, which has no U, and in our tests on such compounds the gap in r²SCAN+U was typically a third of HSE06's.", "The ground state leaves out spin–orbit coupling, which is strong on Ru, and can change or remove the moments, and with them the order and any gap."]}, "run_times": {"this_property": ["r²SCAN+U relaxation in a fixed cell, 5 runs (18 atoms, 320 k-points, spin-polarised): from 15 s (1 step) to 39 s (3 steps) on 16 vCPUs (AMD EPYC), summing to 1.9 min.", "r²SCAN+U single point with band energies, 3 runs (18 atoms, 320 k-points, spin-polarised): from 11 s (bands at 27 k-points) to 14 s (bands at 26 k-points) on 16 vCPUs (AMD EPYC), summing to 36 s.", "Together these used 39 vCPU-minutes."]}}